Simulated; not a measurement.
{"series": "Ag adatoms on metals' bcc (110) faces", "what_changes": "the substrate's metal", "about": "These values are gathered from the members' own records, and the series may have further members that aren't given here. A pair of members is compared in the methods that have both. The methods disagree on it if two put it in opposite orders, each by more than any stated margin, and it's otherwise too close to tell if one is within that margin. Signs are counted likewise. A percentage is null where the mean size is within the margin. Agreement between methods doesn't show that they're right.", "quantities": [{"quantity": "barrier for hopping, in the easiest direction, in eV", "methods_and_checks": ["Plane-wave PAW in the DFT code. Sites and paths were searched on a learned potential that was corrected to each member's first method, and were converged in every semilocal one, while any hybrid's values are single points. A barrier for hopping is the highest saddle on the lowest route that was found from the adatom's lowest site to a copy of it, less that site's energy. On flat faces, mostly of metals, r²SCAN+rVV10's barriers have a median error of 26% against 87 measurements, which misses our mark of 20%."], "members": [{"member": "V(110)", "note": "Its own record lists a doubt.", "PBEsol": 0.189, "r²SCAN+rVV10": 0.179, "RPBE": 0.16}, {"member": "Fe(110)", "RPBE": 0.149, "r²SCAN+rVV10": 0.196}, {"member": "Nb(110)", "r²SCAN+rVV10": 0.24, "PBEsol": 0.25, "RPBE": 0.2}, {"member": "Mo(110)", "r²SCAN+rVV10": 0.185, "PBEsol": 0.19, "RPBE": 0.136}, {"member": "Ta(110)", "r²SCAN+rVV10": 0.283, "PBEsol": 0.297, "RPBE": 0.235}, {"member": "W(110)", "r²SCAN+rVV10": 0.214, "PBEsol": 0.22, "RPBE": 0.159}], "agreement": {"margin": 0.02, "RPBE against r²SCAN+rVV10": {"on_each_member's_sign": {"agree": 6, "disagree": 0}, "on_each_pair's_order": {"agree": 10, "disagree": 0, "too_close_to_tell": 5}, "mean_difference": -0.043, "mean_absolute_difference_as_percent_of_the_mean_size": 19.9, "mean_absolute_difference_in_changes_between_members_as_percent_of_their_mean_size": 29.6}, "PBEsol against r²SCAN+rVV10": {"on_each_member's_sign": {"agree": 5, "disagree": 0}, "on_each_pair's_order": {"agree": 9, "disagree": 0, "too_close_to_tell": 1}, "mean_difference": 0.009, "mean_absolute_difference_as_percent_of_the_mean_size": 4.1, "mean_absolute_difference_in_changes_between_members_as_percent_of_their_mean_size": 8.4}}}, {"quantity": "adsorption energy, in eV", "methods_and_checks": ["Plane-wave PAW in the DFT code. Sites and paths were searched on a learned potential that was corrected to each member's first method, and were converged in every semilocal one, while any hybrid's values are single points. An adsorption energy is from the clean slab and the free atom, and is negative where the atom binds. Against 26 measured adsorption energies of metal atoms, nearly all on metals, r²SCAN+rVV10's median error is 26% (0.53 eV; always guessing the measured median gives 15%), and it binds too strongly in 21. That misses our mark of 10%."], "members": [{"member": "V(110)", "note": "Its own record lists a doubt.", "PBEsol": -3.255, "r²SCAN+rVV10": -3.258, "RPBE": -2.504}, {"member": "Fe(110)", "RPBE": -2.296, "r²SCAN+rVV10": -3.172}, {"member": "Nb(110)", "r²SCAN+rVV10": -3.166, "PBEsol": -3.112, "RPBE": -2.361}, {"member": "Mo(110)", "r²SCAN+rVV10": -3.065, "PBEsol": -3.031, "RPBE": -2.242}, {"member": "Ta(110)", "r²SCAN+rVV10": -3.476, "PBEsol": -3.372, "RPBE": -2.607}, {"member": "W(110)", "r²SCAN+rVV10": -3.171, "PBEsol": -3.121, "RPBE": -2.321}], "agreement": {"margin": 0.02, "all methods": {"on_each_member's_sign": {"agree": 6, "disagree": 0}, "on_each_pair's_order": {"agree": 12, "disagree": 0, "too_close_to_tell": 3}}, "RPBE against r²SCAN+rVV10": {"on_each_member's_sign": {"agree": 6, "disagree": 0}, "on_each_pair's_order": {"agree": 12, "disagree": 0, "too_close_to_tell": 3}, "mean_difference": 0.829, "mean_absolute_difference_as_percent_of_the_mean_size": 25.8, "mean_absolute_difference_in_changes_between_members_as_percent_of_their_mean_size": 35.5}, "PBEsol against r²SCAN+rVV10": {"on_each_member's_sign": {"agree": 5, "disagree": 0}, "on_each_pair's_order": {"agree": 9, "disagree": 0, "too_close_to_tell": 1}, "mean_difference": 0.049, "mean_absolute_difference_as_percent_of_the_mean_size": 1.5, "mean_absolute_difference_in_changes_between_members_as_percent_of_their_mean_size": 24.3}}}]}